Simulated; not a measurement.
{"formula": "AmZn3P3", "space_group": "Cmcm", "property": "electric field gradients and quadrupole couplings", "method": {"name": "r²SCAN", "program": "dft", "known_error": "In our tests on 74 crystals, none a known magnet or with a U, 83 quadrupole couplings lay typically 10% from the measured ones, but small ones can be far off, and in four salts with nearly degenerate d orbitals Fe's Mössbauer splittings were mostly 1.6 to 3 times too large."}, "notes": ["The gradients are for atoms at rest. Vzz is the tensor's principal value of largest size. A coupling is the size of eQVzz/h, for the isotope's tabulated quadrupole moment Q (Stone, IAEA, INDC(NDS)-0833, 2021). A site's number counts its element's sites in the structure's order.", "Spin–orbit coupling is left out, which can move the gradients at and beside Am. In our tests it moved some heavy elements' by next to nothing, and Bi's in Bi₂Se₃ by over half.", "The gradients are those of the magnetic state, whose order, uneven filling of the orbitals or slight distortion can give a site a gradient or an asymmetry that the structure's symmetry forbids. Where it makes a site's atoms differ, the largest is given. An NQR line leaves out the hyperfine field of that order, which would split it.", "The remaining notes are on the crystal's structure and ground state.", "The crystal's relaxation began in space group Ama2 with 14 atoms in the primitive cell, and ended within 0.03 Å of the higher symmetry of space group Cmcm.", "Nearly all the compounds of Am from which the hull is built are copies of like elements' compounds, so a missing competing phase is likelier than usual.", "A partly filled 5f shell has several states in r²SCAN, and a calculation can end in one that is up to 0.1 eV per atom above the lowest, with another gap and another ranking of the magnetic orders. In our tests, r²SCAN's volumes for metals with moments on americium ran from 4 to 15% too large. In our tests against measurement, r²SCAN bound trivalent americium too weakly, by about 0.8 eV for each Am atom, and tetravalent by 0.4. So it can make americium divalent where it really isn't.", "The ground state's moments on americium are the spins alone, without the orbital moments that spin–orbit coupling brings. In trivalent americium, the usual kind, the orbital moment cancels the spin, so americium may really have no moment.", "DFT can miss strong correlation in the 5f bands of americium, so the real states at the Fermi level may be quite different.", "r²SCAN can give a metal moments that are too large, or that the real one lacks, and can choose the wrong order."], "caution": "Some of these results are doubtful; see the notes after them.", "values": {"sites": {"Am": {"Vzz_1e21_V_per_m2": null}, "Zn1": {"Vzz_1e21_V_per_m2": 13.8, "asymmetry": 0.06, "Vzz_axis": "along c", "isotope": "67Zn", "quadrupole_coupling_size_MHz": 40.6, "highest_NQR_line_MHz": 12.2}, "Zn2": {"Vzz_1e21_V_per_m2": -0.7, "asymmetry": 0.68, "Vzz_axis": "at 15° to its shortest bond (to P)", "isotope": "67Zn", "quadrupole_coupling_size_MHz": 2.05, "highest_NQR_line_MHz": 0.572}, "P1": {"Vzz_1e21_V_per_m2": 2.44, "asymmetry": 0.09}, "P2": {"Vzz_1e21_V_per_m2": -1.34, "asymmetry": 0.01}}}, "structure": {"cell": {"a": 4, "b": 6.936, "c": 19.687}, "sites": [["Am", "4a", 0, 0, 0], ["Zn", "4c", 0, 0.3099, 0.25], ["Zn", "8f", 0, 0.3319, 0.6282], ["P", "4c", 0, 0.6422, 0.25], ["P", "8f", 0, 0.3338, 0.0859]], "relaxed_in": "r²SCAN", "starting_structure": "a guess, made by putting other elements into another crystal's structure, with its cell estimated from like compounds, by learned potentials and a fit to DFT's volumes"}, "ground_state": {"method": "r²SCAN", "program": "dft", "energy_above_hull_meV_per_atom": 19, "magnetic_order": "antiferromagnetic", "kind_of_order_is_decided_in_this_method": false}, "notes_on_the_results": {"notes": ["In 10²¹ V/m², Vzz comes out as +11.0 (asymmetry 0.00) at Am. That isn't given as a value, since the f shell may be partly filled, and this calculation can't be relied on for which of its orbitals are filled.", "At P1 and P2, a coarser mesh of k-points may change the gradient by up to a quarter, or by 0.04 × 10²¹ V/m² where it is small.", "The remaining notes are on the crystal's structure and ground state.", "The magnetic order is undecided, since the lowest states are too close to rank with confidence."]}, "run_times": {"this_property": ["r²SCAN single point with electric field gradients, 2 runs (14 atoms, spin-polarised): 2.8 min (320 k-points) and 6.0 min (768 k-points) on 16 vCPUs (Intel Xeon)."]}}